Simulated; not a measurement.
{"series": "Defects on Hf's site in monoclinic HfO2, at a charge of +2, as scatterers of heat", "what_changes": "the guest", "about": "These values are gathered from the members' own records, and the series may have further members that aren't given here. A pair of members is compared in the methods that have both. The methods disagree on it if two put it in opposite orders, each by more than any stated margin, and it's otherwise too close to tell if one is within that margin. Signs are counted likewise. A percentage is null where the mean size is within the margin. Agreement between methods doesn't show that they're right.", "quantities": [{"quantity": "the thermal resistivity that 1e20 defects per cm³ add at 300 K, in m K/kW", "methods_and_checks": ["Each value is from VASP's force constants in that method, our T-matrix for one defect, and phono3py's Boltzmann equation, with our own sum over the three lowest branches. HSE06 and PBEsol take part of their force constants from r²SCAN, so the three aren't independent. Scattering by free carriers is left out, and for dopants that give them the measured added resistivity is typically four times r²SCAN's. For other impurities r²SCAN's is typically off by a factor of 1.6, either way. Both missed our pass mark of 1.5. Defects nearly always lower the conductivity, so the tally of signs says little here."], "members": [{"member": "Mo", "r²SCAN": 8.96, "HSE06": 10.4, "PBEsol": 8.76}, {"member": "W", "r²SCAN": 6.36, "HSE06": 6.88, "PBEsol": 6.04}], "agreement": {"all methods": {"on_each_member's_sign": {"agree": 2, "disagree": 0}, "on_each_pair's_order": {"agree": 1, "disagree": 0}}, "HSE06 against r²SCAN": {"on_each_member's_sign": {"agree": 2, "disagree": 0}, "on_each_pair's_order": {"agree": 1, "disagree": 0}, "mean_difference": 0.98, "mean_absolute_difference_as_percent_of_the_mean_size": 12.8, "mean_absolute_difference_in_changes_between_members_as_percent_of_their_mean_size": 35.4}, "PBEsol against r²SCAN": {"on_each_member's_sign": {"agree": 2, "disagree": 0}, "on_each_pair's_order": {"agree": 1, "disagree": 0}, "mean_difference": -0.26, "mean_absolute_difference_as_percent_of_the_mean_size": 3.4, "mean_absolute_difference_in_changes_between_members_as_percent_of_their_mean_size": 4.6}}}, {"quantity": "the fall in the conductivity, as a mean over directions, at 300 K with 1e20 defects per cm³, in per cent", "methods_and_checks": ["Each value is from VASP's force constants in that method, our T-matrix for one defect, and phono3py's Boltzmann equation, with our own sum over the three lowest branches. HSE06 and PBEsol take part of their force constants from r²SCAN, so the three aren't independent. Scattering by free carriers is left out, and for dopants that give them the measured added resistivity is typically four times r²SCAN's. For other impurities r²SCAN's is typically off by a factor of 1.6, either way. Both missed our pass mark of 1.5. Defects nearly always lower the conductivity, so the tally of signs says little here."], "members": [{"member": "Mo", "r²SCAN": 10.5, "HSE06": 12.0, "PBEsol": 10.4}, {"member": "W", "r²SCAN": 7.7, "HSE06": 8.2, "PBEsol": 7.4}], "agreement": {"margin": 1.0, "all methods": {"on_each_member's_sign": {"agree": 2, "disagree": 0}, "on_each_pair's_order": {"agree": 1, "disagree": 0}}, "HSE06 against r²SCAN": {"on_each_member's_sign": {"agree": 2, "disagree": 0}, "on_each_pair's_order": {"agree": 1, "disagree": 0}, "mean_difference": 1.0, "mean_absolute_difference_as_percent_of_the_mean_size": 11.0, "mean_absolute_difference_in_changes_between_members_as_percent_of_their_mean_size": 35.7}, "PBEsol against r²SCAN": {"on_each_member's_sign": {"agree": 2, "disagree": 0}, "on_each_pair's_order": {"agree": 1, "disagree": 0}, "mean_difference": -0.2, "mean_absolute_difference_as_percent_of_the_mean_size": 2.2, "mean_absolute_difference_in_changes_between_members_as_percent_of_their_mean_size": 7.1}}}, {"quantity": "the guest's mean stiffness against being moved alone, as a change in per cent from that of the atom that it replaces", "methods_and_checks": ["Each value is from VASP's force constants in that method, our T-matrix for one defect, and phono3py's Boltzmann equation, with our own sum over the three lowest branches. HSE06 and PBEsol take part of their force constants from r²SCAN, so the three aren't independent. Scattering by free carriers is left out, and for dopants that give them the measured added resistivity is typically four times r²SCAN's. For other impurities r²SCAN's is typically off by a factor of 1.6, either way. Both missed our pass mark of 1.5."], "members": [{"member": "Mo", "r²SCAN": 41.0, "HSE06": 47.0, "PBEsol": 37.0}, {"member": "W", "r²SCAN": 54.0, "HSE06": 61.0, "PBEsol": 54.0}], "agreement": {"margin": 2.0, "all methods": {"on_each_member's_sign": {"agree": 2, "disagree": 0}, "on_each_pair's_order": {"agree": 1, "disagree": 0}}, "HSE06 against r²SCAN": {"on_each_member's_sign": {"agree": 2, "disagree": 0}, "on_each_pair's_order": {"agree": 1, "disagree": 0}, "mean_difference": 6.5, "mean_absolute_difference_as_percent_of_the_mean_size": 13.7, "mean_absolute_difference_in_changes_between_members_as_percent_of_their_mean_size": 7.7}, "PBEsol against r²SCAN": {"on_each_member's_sign": {"agree": 2, "disagree": 0}, "on_each_pair's_order": {"agree": 1, "disagree": 0}, "mean_difference": -2.0, "mean_absolute_difference_as_percent_of_the_mean_size": 4.2, "mean_absolute_difference_in_changes_between_members_as_percent_of_their_mean_size": 30.8}}}]}